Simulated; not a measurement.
{"formula": "K3Cm(PO4)2", "space_group": "P2_1/m", "property": "electric field gradients and quadrupole couplings", "method": {"name": "r²SCAN", "program": "dft", "known_error": "In our tests on 74 crystals, none a known magnet or with a U, 83 quadrupole couplings lay typically 10% from the measured ones, but small ones can be far off, and in four salts with nearly degenerate d orbitals Fe's Mössbauer splittings were mostly 1.6 to 3 times too large."}, "notes": ["The gradients are for atoms at rest. Vzz is the tensor's principal value of largest size. A coupling is the size of eQVzz/h, for the isotope's tabulated quadrupole moment Q (Stone, IAEA, INDC(NDS)-0833, 2021). A site's number counts its element's sites in the structure's order.", "Spin–orbit coupling is left out, which can move the gradients at and beside Cm. In our tests it moved some heavy elements' by next to nothing, and Bi's in Bi₂Se₃ by over half.", "The gradients are those of the magnetic state, whose order, uneven filling of the orbitals or slight distortion can give a site a gradient or an asymmetry that the structure's symmetry forbids. Where it makes a site's atoms differ, the largest is given. An NQR line leaves out the hyperfine field of that order, which would split it.", "The remaining notes are on the crystal's structure and ground state.", "Nearly all the compounds of Cm from which the hull is built are copies of like elements' compounds, so a missing competing phase is likelier than usual.", "The gap in r²SCAN is typically 20 to 30% too narrow, by our tests.", "With spin–orbit coupling a gap in r²SCAN is usually too narrow, so it needn't be nearer the real one than the gap without.", "r²SCAN can choose the wrong magnetic order, or give one to a crystal that really has none."], "caution": "The crystal's structure or ground state is in some doubt; see the notes after the results.", "structure": {"cell": {"a": 7.424, "b": 5.649, "c": 9.527, "beta": 90.83}, "sites": [["K", "2e", 0.0073, 0.25, 0.1903], ["K", "2e", 0.2999, 0.25, 0.9172], ["K", "2e", 0.8629, 0.25, 0.593], ["Cm", "2e", 0.5066, 0.25, 0.292], ["P", "2e", 0.3051, 0.25, 0.5742], ["P", "2e", 0.7348, 0.25, 0.9134], ["O", "2e", 0.216, 0.25, 0.4262], ["O", "2e", 0.5105, 0.25, 0.5525], ["O", "2e", 0.678, 0.25, 0.069], ["O", "2e", 0.9391, 0.25, 0.8996], ["O", "4f", 0.2484, 0.0268, 0.6562], ["O", "4f", 0.3447, 0.5272, 0.1598]], "relaxed_in": "r²SCAN", "starting_structure": "a guess, made by putting other elements into another crystal's structure, with its cell estimated from like compounds, by learned potentials and a fit to DFT's volumes"}, "values": {"sites": {"K1": {"Vzz_1e21_V_per_m2": -1.93, "asymmetry": 0.0, "Vzz_axis": "at 13° to its shortest bond (to O)", "isotope": "39K", "quadrupole_coupling_size_MHz": 2.82, "highest_NQR_line_MHz": 1.41}, "K2": {"Vzz_1e21_V_per_m2": 1.91, "asymmetry": 0.34, "Vzz_axis": "at 39° to its shortest bond (to O)", "isotope": "39K", "quadrupole_coupling_size_MHz": 2.79, "highest_NQR_line_MHz": 1.42}, "K3": {"Vzz_1e21_V_per_m2": -0.98, "asymmetry": 0.16, "Vzz_axis": "at 17° to its shortest bond (to O)", "isotope": "39K", "quadrupole_coupling_size_MHz": 1.42, "highest_NQR_line_MHz": 0.715}, "Cm": {"Vzz_1e21_V_per_m2": null}, "P1": {"Vzz_1e21_V_per_m2": 0.36, "asymmetry": 0.56}, "P2": {"Vzz_1e21_V_per_m2": -1.94, "asymmetry": 0.35}, "O1": {"Vzz_1e21_V_per_m2": 7.24, "asymmetry": 0.3, "isotope": "17O", "quadrupole_coupling_size_MHz": 4.48, "highest_NQR_line_MHz": 1.32}, "O2": {"Vzz_1e21_V_per_m2": 7.25, "asymmetry": 0.15, "isotope": "17O", "quadrupole_coupling_size_MHz": 4.49, "highest_NQR_line_MHz": 1.34}, "O3": {"Vzz_1e21_V_per_m2": 9.17, "asymmetry": 0.05, "isotope": "17O", "quadrupole_coupling_size_MHz": 5.68, "highest_NQR_line_MHz": 1.7}, "O4": {"Vzz_1e21_V_per_m2": 7.7, "asymmetry": 0.02, "isotope": "17O", "quadrupole_coupling_size_MHz": 4.77, "highest_NQR_line_MHz": 1.43}, "O5": {"Vzz_1e21_V_per_m2": 7.83, "asymmetry": 0.29, "isotope": "17O", "quadrupole_coupling_size_MHz": 4.85, "highest_NQR_line_MHz": 1.43}, "O6": {"Vzz_1e21_V_per_m2": 8.73, "asymmetry": 0.1, "isotope": "17O", "quadrupole_coupling_size_MHz": 5.4, "highest_NQR_line_MHz": 1.62}}}, "ground_state": {"method": "r²SCAN", "program": "dft", "energy_above_hull_meV_per_atom": 0, "magnetic_order": "antiferromagnetic", "kind_of_order_is_decided_in_this_method": false}, "notes_on_the_results": {"notes": ["In 10²¹ V/m², Vzz comes out as −30.8 (asymmetry 0.28) at Cm. That isn't given as a value, since the f shell may be partly filled, and this calculation can't be relied on for which of its orbitals are filled.", "The remaining notes are on the crystal's structure and ground state.", "The magnetic order is undecided, since the lowest states are too close to rank with confidence.", "The gap depends on the order: in r²SCAN and on the same k-points, another state, with a net moment of 7.0 μB per formula unit, has a gap that is 0.08 eV narrower."]}, "run_times": {"this_property": ["r²SCAN single point with electric field gradients (28 atoms, 96 k-points, spin-polarised): 37 s on 16 vCPUs (AMD EPYC)."]}}